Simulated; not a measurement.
{"formula": "CsK2CrF6", "space_group": "P2_1/c", "property": "magnetic ordering temperature, exchange couplings and magnons", "method": {"name": "r²SCAN+U (U = 1 eV on Cr) fit to collinear orders' energies, with a classical Monte Carlo", "program": "The DFT code and UppASD 6.0.2", "known_error": "On oxides and fluorides with a U it was mostly too low, and came within a quarter of the measured ordering temperature for 7 of 9 in our first test but only 1 of 11 in a second, where it gave 0.1 to 2 times the measured one, and it was far too high for a ferromagnetic iodide."}, "notes": ["These values belong to the calculated collinear order, which may well not be the real one, and another order would have others.", "The couplings are from the energies of collinear orders, with the relaxed crystal held. 17 runs were made, in cells of up to 40 atoms. The k-meshes have 12 to 24 points.", "The remaining notes are on the crystal's structure and ground state.", "In our tests on five chlorides and bromides, the gap in r²SCAN with a U was up to 1.5 eV too narrow. We have tested no fluoride, whose gap may be several eV too narrow.", "r²SCAN+U can choose the wrong magnetic order, or give one to a crystal that really has none."], "caution": "The crystal's structure or ground state is in some doubt; see the notes after the results.", "structure": {"cell": {"a": 6.171, "b": 6.755, "c": 10.556, "beta": 124.49}, "sites": [["Cs", "2a", 0, 0, 0], ["K", "4e", 0.2199, 0.025, 0.7277], ["Cr", "2d", 0.5, 0, 0.5], ["F", "4e", 0.2213, 0.1483, 0.4841], ["F", "4e", 0.2462, 0.7041, 0.8761], ["F", "4e", 0.4376, 0.1271, 0.3188]], "relaxed_in": "r²SCAN+U (U = 1 eV on Cr)", "starting_structure": "a calculated one from the Alexandria database"}, "values": {"curie_temperature_K": null}, "ground_state": {"method": "r²SCAN+U", "program": "dft", "energy_above_hull_meV_per_atom": 48, "magnetic_order": "ferromagnetic", "kind_of_order_is_decided_in_this_method": false}, "notes_on_the_results": {"notes": ["They are fitted to E = −Σ J e·e over pairs of unit vectors, so a positive J favours parallel spins. There are 6 couplings, out to 9.1 Å, which take in those of longer bonds. The fit has no separate term for one bond within that reach, at 9.15 Å, so its coupling is either missing or taken in by others. The fit misses the energies by 0.00 meV per spin, where those energies span 0.04 meV per spin. The spins are Cr 3.0 μB, by the orders' net moments.", "No coupling reaches 0.01 meV, so its spins are as good as free, and there are no values.", "The remaining notes are on the crystal's structure and ground state.", "The magnetic order is undecided, since the lowest states are too close to rank with confidence."]}, "run_times": {"this_property": ["r²SCAN+U single point, 16 runs (spin-polarised): from 11 s (40 atoms, 18 k-points) to 36 s (40 atoms, 12 k-points) on 16 vCPUs, summing to 6.1 min.", "r²SCAN+U single point (20 atoms, 24 k-points, spin-polarised): 33 s on 4 vCPUs (Intel Xeon).", "Together these used 1.7 vCPU-hours."]}}